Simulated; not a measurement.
{"formula": "Na2Sb2(C2O4)F6", "space_group": "C2/c", "property": "phonon spectrum", "method": {"name": "harmonic phonons by finite displacements in r²SCAN", "program": "The DFT code for the forces and phonopy 4.13 for the interpolation, with our own scripts for the force constants and sums", "known_error": "In our tests of r²SCAN on insulators without moments, the highest optical frequency at Γ, without any longitudinal shift, was typically 1.3% from the measured one (91 crystals) and the entropy at 298 K 1.2% (62), with nine in ten within about 6 and 4%, but one soft polar mode was 30% too low."}, "notes": ["The force constants are from frozen waves at 6 distinct wavevectors, on a superlattice that is at least 12 Å across.", "The LO–TO splitting is from Born charges and ε∞ found by perturbation theory with r²SCAN.", "The optical frequencies at Γ are without the shift of the longitudinal modes.", "The sums over the modes are given whether or not the crystal survives to each temperature, and leave out anharmonicity and thermal expansion.", "An instability between the calculated wavevectors could be missed, as could a weak one to a uniform strain.", "The Debye temperature is that of a Debye spectrum with the same mean frequency, and can lie far from the usual one, which rests on the sound waves.", "The dispersion's lines are in the reciprocal axes of the conventional cell, and run from Γ up to the wave that doubles the primitive cell. A point with * is interpolated, which is least sure for the lowest branches, and can make a real mode imaginary. At ζ = 0 the longitudinal modes have their shift for that direction. Only the lowest and the highest modes are listed, and … stands for the rest.", "Wavevectors q are in the reciprocal axes of the conventional cell.", "The values leave out spin–orbit coupling.", "The remaining notes are on the crystal's structure and ground state.", "The gap in r²SCAN is typically 20 to 30% too narrow, by our tests."], "values": {"has_imaginary_modes": false, "highest_frequency_cm-1": 1678, "optical_frequencies_at_gamma_cm-1": [42, 48, 51, 56, 63, 67, 70, 71, 82, 83, 96, 99, 101, 106, 106, 111, 111, 115, 117, 118, 123, 127, 128, 140, 144, 144, 154, 157, 162, 165, 176, 176, 181, 183, 192, 199, 202, 206, 211, 213, 217, 221, 222, 227, 234, 250, 250, 250, 258, 261, 272, 312, 313, 313, 317, 323, 324, 325, 330, 382, 384, 427, 430, 444, 461, 482, 483, 484, 490, 490, 493, 498, 503, 531, 556, 560, 566, 593, 596, 780, 781, 851, 855, 890, 891, 1331, 1333, 1437, 1440, 1597, 1605, 1610, 1611], "highest_longitudinal_frequency_at_gamma_cm-1": 1678, "frequencies_at_zone_boundary_cm-1": {"q = (0, 0, 1/2)": [32, 32, 40, 40, 51, 51, 58, 58, 69, 69, 76, 76, 81, 81, 101, 101, 106, 106, 110, 110, 112, 112, 121, 121, 136, 136, 139, 139, 152, 152, 164, 164, 167, 167, 179, 179, 188, 188, 201, 201, 211, 211, 216, 216, 225, 225, 228, 228, 250, 250, 258, 258, 267, 267, 313, 313, 319, 319, 323, 323, 328, 328, 383, 383, 428, 428, 451, 451, 483, 483, 487, 487, 491, 491, 510, 510, 555, 555, 572, 572, 594, 594, 780, 780, 853, 853, 890, 890, 1333, 1333, 1438, 1438, 1608, 1608, 1610, 1610], "q = (1, 0, 0)": [34, 40, 41, 42, 51, 52, 54, 56, 58, 61, 76, 76, 81, 85, 91, 99, 99, 103, 105, 106, 114, 119, 128, 135, 136, 140, 142, 148, 149, 152, 153, 156, 161, 179, 184, 187, 194, 194, 197, 201, 204, 214, 214, 220, 220, 220, 236, 243, 251, 254, 259, 259, 261, 269, 312, 314, 315, 316, 322, 326, 332, 336, 384, 387, 422, 430, 448, 472, 481, 482, 482, 484, 494, 501, 504, 515, 557, 560, 561, 566, 593, 596, 781, 782, 851, 855, 890, 891, 1332, 1340, 1437, 1440, 1605, 1606, 1612, 1612], "q = (1/2, 1/2, 0)": [39, 42, 50, 51, 55, 65, 65, 70, 71, 73, 74, 79, 80, 88, 90, 94, 94, 104, 105, 108, 117, 121, 126, 129, 132, 136, 146, 148, 150, 153, 164, 164, 173, 175, 180, 188, 190, 199, 202, 204, 208, 216, 216, 218, 224, 225, 227, 233, 236, 249, 255, 258, 268, 272, 290, 294, 308, 312, 333, 333, 345, 346, 379, 383, 429, 431, 465, 466, 476, 483, 489, 493, 495, 495, 506, 507, 538, 543, 557, 566, 595, 596, 780, 784, 851, 855, 890, 891, 1327, 1328, 1438, 1441, 1613, 1616, 1616, 1674], "q = (1, 0, 1/2)": [40, 40, 42, 42, 48, 48, 62, 62, 68, 68, 73, 73, 79, 79, 91, 91, 95, 95, 108, 108, 124, 124, 126, 126, 137, 137, 140, 140, 150, 150, 167, 167, 171, 171, 177, 177, 184, 184, 202, 202, 211, 211, 218, 218, 225, 225, 228, 228, 252, 252, 259, 259, 266, 266, 313, 313, 321, 321, 323, 323, 330, 330, 385, 385, 423, 423, 459, 459, 481, 481, 486, 486, 491, 491, 521, 521, 546, 546, 571, 571, 594, 594, 781, 781, 853, 853, 890, 890, 1335, 1335, 1438, 1438, 1607, 1607, 1613, 1613], "q = (1/2, 1/2, 1/2)": [47, 47, 54, 55, 58, 60, 62, 67, 70, 71, 74, 75, 85, 85, 85, 94, 95, 101, 108, 110, 111, 119, 122, 128, 131, 141, 145, 152, 152, 155, 164, 164, 171, 178, 182, 188, 188, 192, 200, 205, 208, 211, 217, 221, 224, 226, 227, 230, 237, 238, 254, 259, 267, 272, 297, 302, 302, 308, 338, 338, 343, 343, 380, 382, 430, 433, 460, 465, 477, 479, 487, 490, 493, 495, 510, 513, 549, 550, 556, 557, 596, 596, 781, 782, 853, 853, 890, 891, 1327, 1328, 1440, 1440, 1612, 1615, 1640, 1647]}, "dispersion_cm-1": {"(ζ, 0, 0)": {"ζ = 0": [0, 0, 0, 44, 48, 51, 56, 63, 67, 70, 72, 82, 83, 96, 99, 101, 106, "…", 1440, 1605, 1606, 1610, 1611], "ζ = 1/2*": [19, 22, 39, 47, 49, 50, 53, 58, 65, 65, 67, 80, 84, 94, 99, "…", 1440, 1605, 1606, 1611, 1611], "ζ = 1": [34, 40, 41, 43, 51, 52, 54, 56, 58, 61, 75, 76, 81, 85, 91, "…", 1437, 1440, 1605, 1606, 1612, 1612]}, "(0, ζ, 0)": {"ζ = 0": [0, 0, 0, 42, 51, 51, 56, 63, 68, 70, 71, 82, 83, 96, 99, 101, 106, "…", 1440, 1597, 1605, 1611, 1678], "ζ = 1/2*": [36, 45, 49, 56, 59, 60, 64, 66, 70, 74, 76, 76, 80, 84, 89, "…", 1441, 1613, 1615, 1618, 1674], "ζ = 1": [34, 40, 41, 43, 51, 52, 54, 56, 58, 61, 75, 76, 81, 85, 91, "…", 1437, 1440, 1605, 1606, 1612, 1612]}, "(0, 0, ζ)": {"ζ = 0": [0, 0, 0, 48, 48, 51, 56, 63, 67, 70, 71, 82, 83, 96, 99, 104, 106, "…", 1440, 1605, 1609, 1610, 1611], "ζ = 1/4*": [18, 21, 30, 43, 48, 54, 56, 59, 69, 70, 72, 81, 82, 88, 100, "…", 1439, 1606, 1609, 1610, 1610], "ζ = 1/2": [32, 32, 40, 40, 51, 51, 58, 58, 69, 69, 76, 76, 81, 81, 101, 101, 106, 106, 110, 110, 112, 112, 121, 121, 136, 136, 139, 139, 152, 152, "…", 890, 890, 1333, 1333, 1438, 1438, 1608, 1608, 1610, 1610]}}, "density_of_states": {"bin_width_cm-1": 100, "percent_of_modes": [17, 23, 17, 10, 10, 8, 0, 2, 4, 0, 0, 0, 0, 2, 2, 0, 4]}, "mean_frequency_cm-1": 390, "mean_frequency_by_element_cm-1": {"Na": 198, "Sb": 154, "C": 950, "O": 485, "F": 284}, "debye_temperature_of_the_mean_frequency_K": 749, "widest_gap_cm-1": 435, "branch_groups": [{"branches": 54, "range_cm-1": [0, 275], "kinetic_energy_percent": {"F": 35, "O": 22, "Na": 20, "Sb": 19}}, {"branches": 8, "range_cm-1": [290, 346], "kinetic_energy_percent": {"F": 78, "Na": 14}}, {"branches": 2, "range_cm-1": [379, 389], "kinetic_energy_percent": {"O": 81, "F": 11}}, {"branches": 16, "range_cm-1": [422, 581], "kinetic_energy_percent": {"F": 66, "O": 16}}, {"branches": 2, "range_cm-1": [593, 596], "kinetic_energy_percent": {"O": 82, "C": 17}}, {"branches": 2, "range_cm-1": [780, 785], "kinetic_energy_percent": {"O": 74, "C": 25}}, {"branches": 2, "range_cm-1": [851, 855], "kinetic_energy_percent": {"C": 88, "O": 12}}, {"branches": 2, "range_cm-1": [890, 892], "kinetic_energy_percent": {"O": 72, "C": 28}}, {"branches": 2, "range_cm-1": [1327, 1342], "kinetic_energy_percent": {"O": 55, "C": 45}}, {"branches": 2, "range_cm-1": [1437, 1441], "kinetic_energy_percent": {"C": 63, "O": 37}}, {"branches": 4, "range_cm-1": [1597, 1678], "kinetic_energy_percent": {"C": 72, "O": 27}}], "zero_point_energy_meV_per_atom": 72.6, "vibrational_free_energy_meV_per_atom": {"50 K": 72, "100 K": 69, "200 K": 56, "298 K": 34, "600 K": -67, "1000 K": -255}, "vibrational_entropy_J_per_K_mol_atoms": {"50 K": 3.0, "100 K": 8.3, "200 K": 17.5, "298 K": 24.5, "600 K": 39.0, "1000 K": 50.8}, "isochoric_heat_capacity_J_per_K_mol_atoms": {"50 K": 5.1, "100 K": 10.3, "200 K": 16.1, "298 K": 18.9, "600 K": 22.4, "1000 K": 23.8}, "isochoric_specific_heat_at_298_K_J_per_g_K": 0.615, "mean_on_site_force_constant_N_per_m": {"Na": 60, "Sb": 315, "C": 849, "O": 407, "F": 120}, "rms_displacement_along_one_axis_at_298_K_Å": {"Na": 0.142, "Sb": 0.119, "C": 0.134, "O": 0.16, "F": 0.164}, "rms_displacement_along_one_axis_at_0_K_Å": {"Na": 0.068, "Sb": 0.041, "C": 0.061, "O": 0.073, "F": 0.073}, "rms_displacement_by_axis_at_298_K_Å": {"Na": {"a": 0.139, "b": 0.132, "c": 0.153}, "Sb": {"a": 0.107, "b": 0.127, "c": 0.122}, "C": {"a": 0.116, "b": 0.116, "c": 0.158}, "O": {"a": 0.14, "b": 0.124, "c": 0.196}, "F": {"a": 0.154, "b": 0.162, "c": 0.174}}}, "structure": {"cell": {"a": 17.191, "b": 6.349, "c": 8.217, "beta": 97.93}, "sites": [["Na", "8f", 0.2094, 0.1151, 0.3225], ["Sb", "8f", 0.1055, 0.3772, 0.8901], ["C", "8f", 0.0322, 0.0729, 0.4719], ["O", "8f", 0.0288, 0.2641, 0.5045], ["O", "8f", 0.0833, 0.0131, 0.897], ["F", "8f", 0.1335, 0.3079, 0.1223], ["F", "8f", 0.1925, 0.411, 0.4564], ["F", "8f", 0.1966, 0.2338, 0.8116]], "relaxed_in": "r²SCAN", "starting_structure": "a measured one from the Crystallography Open Database"}, "ground_state": {"method": "r²SCAN", "program": "dft", "energy_above_hull_meV_per_atom": 29, "magnetic_order": "none"}, "notes_on_the_results": {"notes": ["The zone's boundary is listed only where a wave doubles the cell. The softest mode there has 51% of its kinetic energy on Sb, 26% on F and 11% on O, and moves the atoms mostly along b. F moves furthest."]}, "run_times": {"this_property": ["r²SCAN single point, 217 runs: from 10 s (32 atoms, 48 k-points) to 98 s (64 atoms, 24 k-points) on 16 vCPUs, summing to 2.0 h.", "r²SCAN DFPT permittivity and Born charges with their ground state (32 atoms, 24 k-points, further k-points of its own for the field's response): 32 s on 16 vCPUs (Intel Xeon).", "phonopy, phonon spectrum and thermal properties from given force constants (32 atoms): 15 s on 4 vCPUs (AMD EPYC).", "phonopy, phonon density of states from given force constants (32 atoms): 7 s on 4 vCPUs (AMD EPYC).", "phonopy, phonon dispersion from given force constants (32 atoms): 2 s on 4 vCPUs (AMD EPYC).", "Together these used 32 vCPU-hours."]}}